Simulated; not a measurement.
{"formula": "NaMnVCl6", "space_group": "P-31c", "property": "effective masses", "method": {"name": "r²SCAN+U without spin–orbit coupling or phonons, as the bare bands' conductivity masses, averaged over each edge's carriers at 300 K", "program": "The DFT code and BoltzTraP2 26.3.1"}, "notes": ["A carrier's mass is the harmonic mean over directions.", "The distance to the next band is the least at one k-point, among the states within 0.1 eV of the edge.", "A density-of-states mass is that of one band with both spins which would hold as many carriers.", "The moments are held in their order, which a real crystal may have lost at 300 K. Another order, even of nearly the same energy, can halve or double a heavy mass.", "These masses can depend strongly on the U, and with the same U two codes differed by a quarter in one of our tests. Real carriers in such a crystal may hop as small polarons, which are left out.", "Coordinates of k are in the reciprocal axes of the conventional cell.", "The remaining notes are on the crystal's structure and ground state.", "In our tests on five chlorides and bromides, the gap in r²SCAN with a U was up to 1.5 eV too narrow.", "r²SCAN+U can choose the wrong magnetic order, or give one to a crystal that really has none."], "caution": "Some of these results are doubtful; see the notes after them.", "structure": {"cell": {"a": 6.378, "c": 12.108}, "sites": [["Na", "2b", 0, 0, 0], ["Mn", "2c", "1/3", "2/3", 0.25], ["V", "2d", "2/3", "1/3", 0.25], ["Cl", "12i", 0.0167, 0.366, 0.6367]], "relaxed_in": "r²SCAN+U (U = 1.7 eV on Mn and 1 eV on V)", "starting_structure": "a calculated one from the Alexandria database"}, "values": {"electron_mass_mₑ": 4.5, "electron_masses_by_direction_mₑ": {"in the ab plane": 3.5, "along c": 9.5}, "electron_density_of_states_mass_mₑ": 2.4, "effective_density_of_conduction_states_at_300_K_per_cm3": 9.6e+19, "conduction_bottom_at": "Γ", "distance_to_the_next_conduction_band_of_its_spin_eV": 0.0, "distance_to_the_conduction_bottom_of_the_other_spin_eV": 1.32, "hole_mass_mₑ": 5.4, "hole_masses_by_direction_mₑ": {"in the ab plane": 5.0, "along c": 6.3}, "hole_density_of_states_mass_mₑ": 4.1, "effective_density_of_valence_states_at_300_K_per_cm3": 2.1e+20, "valence_top_at": "near k = (0.67, −0.33, 0.08)", "distance_to_the_next_valence_band_of_its_spin_eV": 0.0, "distance_to_the_valence_top_of_the_other_spin_eV": 1.1}, "ground_state": {"method": "r²SCAN+U", "program": "dft", "energy_above_hull_meV_per_atom": 0, "magnetic_order": "ferromagnetic", "kind_of_order_is_decided_in_this_method": false}, "notes_on_the_results": {"notes": ["The gap of these bands, 1.23 eV, is well under HSE06's, 2.50, but HSE06 can overstate the gaps of such compounds, so either may be the nearer.", "The remaining notes are on the crystal's structure and ground state.", "The magnetic order is undecided, since the lowest states are too close to rank with confidence.", "The gap depends on the order: in r²SCAN+U and on the same k-points, another state, with opposed spins and no net moment, has a gap that is 0.09 eV wider."], "on_the_method": {"known_error": "We have no test on magnets or on bands as narrow as its electrons' and holes', whose masses depend strongly on the functional and the U, and whose real carriers often hop as small polarons."}}, "run_times": {"this_property": ["r²SCAN+U single point with band energies, 5 runs (18 atoms, 144 k-points, spin-polarised): from 22 s (bands at 1 k-point) to 1.9 min (bands at 320 k-points) on 16 vCPUs (Intel Xeon), summing to 5.6 min.", "BoltzTraP2, band interpolation and Boltzmann transport (18 atoms, 8 bands, 103 irreducible k-points): 5 s on 4 vCPUs (AMD EPYC).", "Together these used 90 vCPU-minutes."]}}